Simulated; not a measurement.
{"formula": "AgTeO2F", "space_group": "P2_1/m", "property": "electric field gradients and quadrupole couplings", "method": {"name": "r²SCAN+rVV10", "program": "dft", "known_error": "In our tests on 74 crystals, 83 quadrupole couplings of various elements lay typically 10% from the measured ones, and within 25% four times in five, though small ones can be far off."}, "notes": ["The gradients are for atoms at rest. Vzz is the tensor's principal value of largest size. A coupling is the size of eQVzz/h, for the isotope's tabulated quadrupole moment Q (Stone, IAEA, INDC(NDS)-0833, 2021). A site's number counts its element's sites in the structure's order.", "Spin–orbit coupling is left out, which can move the gradients at and beside Te. In our tests it moved some heavy elements' by next to nothing, and Bi's in Bi₂Se₃ by over half.", "The remaining notes are on the crystal's structure and ground state.", "r²SCAN+rVV10 puts Cu's and Ag's filled d levels too high, so such a compound's gap is typically 0.8 to 1.5 eV too narrow, and can close."], "caution": "The crystal's structure or ground state is in some doubt; see the notes after the results.", "values": {"sites": {"Ag": {"Vzz_1e21_V_per_m2": -4.07, "asymmetry": 0.8}, "Te": {"Vzz_1e21_V_per_m2": -68.0, "asymmetry": 0.01}, "O1": {"Vzz_1e21_V_per_m2": -9.7, "asymmetry": 0.2, "Vzz_axis": "at 85° to its shortest bond (to Te)", "isotope": "17O", "quadrupole_coupling_size_MHz": 6.01, "highest_NQR_line_MHz": 1.79}, "O2": {"Vzz_1e21_V_per_m2": 12.6, "asymmetry": 0.12, "Vzz_axis": "towards a neighbouring Te", "isotope": "17O", "quadrupole_coupling_size_MHz": 7.81, "highest_NQR_line_MHz": 2.34}, "F": {"Vzz_1e21_V_per_m2": 6.3, "asymmetry": 0.77}}}, "structure": {"cell": {"a": 5.474, "b": 4.066, "c": 7.017, "beta": 89.06}, "sites": [["Ag", "2e", 0.2242, 0.25, 0.118], ["Te", "2e", 0.2032, 0.25, 0.6109], ["O", "2e", 0.897, 0.25, 0.4299], ["O", "2e", 1.0034, 0.25, 0.8223], ["F", "2e", 0.4886, 0.25, 0.8188]], "relaxed_in": "r²SCAN+rVV10", "starting_structure": "a calculated one from the Alexandria database"}, "ground_state": {"method": "r²SCAN+rVV10", "program": "dft", "energy_above_hull_meV_per_atom": 134, "magnetic_order": "none"}, "notes_on_the_results": {"notes": ["By Löwdin's projections, O1's p orbital along the axis of Vzz holds 1.87 electrons, and the two across it 1.58 each on average; O2's p orbital along the axis of Vzz holds 1.44 electrons, and the two across it 1.80 each on average. These counts move charge from anions to cations, so they compare only between sites with like neighbours, and to about 0.03 electron. In our tests such counts followed large changes of a gradient, but not always those of about 10%.", "The remaining notes are on the crystal's structure and ground state.", "The crystal's strongest bonds, judged by their lengths, formed layers before its relaxation, and now form a three-dimensional network."]}, "run_times": {"this_property": ["r²SCAN+rVV10 single point with electric field gradients (10 atoms, 240 k-points): 17 s on 4 vCPUs (AMD EPYC).", "r²SCAN+rVV10 single point (10 atoms, 240 k-points): 25 s on 4 vCPUs (AMD EPYC).", "Together these used 2.8 vCPU-minutes."]}}